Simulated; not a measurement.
{"formula": "CuAgZn", "space_group": "Imm2", "property": "orbital make-up of the electronic states", "method": {"name": "r²SCAN, with Löwdin's projections of the states", "program": "our DFT code", "known_error": "In our tests on 61 crystals, our DFT code and VASP agreed within 0.05 eV on a centre and 1 point on a share nine times in ten, but another choice of orbitals often changes a share by 10 to 60% of itself, and typically moves a centre by 0.1 eV, or by 0.3 for an early metal's d and 0.7 for a metal's p."}, "notes": ["Our DFT code projects the states on free atoms' orbitals, made orthogonal by Löwdin's method, and our own script averages over energy, so counts and shares are approximate.", "A shell's centre is the mean energy of the middle 80% of its filled states, over all its element's atoms, and its marks are the means around their 10% and 90% points. Its count includes its share of the bonds, so a formally empty shell has one too.", "In our tests against measurement (in arXiv:1505.05245 and arXiv:2007.11150), r²SCAN put the d states of Zn and Cd 1.6 to 3.2 eV too high.", "Energies are from the Fermi level, and states are counted down to −12 eV, or −17 for Zn 3d. A shell may have gaps between its marks, so its centre is a mean and needn't be a level. Weight in a distant band can pull a mark far out, and the centre too.", "Densities of states are of both spins, and are converged to about 5%, except beside narrow peaks and in dips. Those at the Fermi level are averaged over about 0.1 eV, so beside a steep edge they take in its tail."], "caution": "Some of these results are doubtful; see the notes after them.", "values": {"filled_shells": {"Cu 3d": {"electrons_per_atom": 9.8, "centre_eV": -3.01, "lower_mark_eV": -4.4, "upper_mark_eV": -2.4}, "Ag 4d": {"electrons_per_atom": 9.9, "centre_eV": -5.26, "lower_mark_eV": -6.5, "upper_mark_eV": -3.7}, "Zn 3d": {"electrons_per_atom": 10.0, "centre_eV": -7.73, "lower_mark_eV": -8.0, "upper_mark_eV": -7.0}}, "states_at_the_fermi_level_per_eV_per_atom": 0.25, "mean_states_per_eV_per_atom_in_ranges_from_the_fermi_level": {"−1.5 to 0 eV": 0.3, "−0.3 to 0 eV": 0.27, "0 to 0.3 eV": 0.25, "0 to 1.5 eV": 0.23}, "shares_at_the_fermi_level_percent": {"Cu 3d": 10, "Ag 4d": 5, "Zn 3d": 1, "the rest": 84}, "states_at_the_fermi_level_per_eV_per_atom_of_its_element": {"Cu 3d": 0.075, "Ag 4d": 0.04, "Zn 3d": 0.006}}, "structure": {"cell": {"a": 2.992, "b": 3.036, "c": 9.298}, "sites": [["Cu", "2a", 0, 0, 0], ["Ag", "2a", 0, 0, 0.3214], ["Zn", "2a", 0, 0, 0.6396]], "relaxed_in": "r²SCAN", "starting_structure": "a calculated one from the Alexandria database"}, "ground_state": {"method": "r²SCAN", "program": "our DFT code", "energy_above_hull_meV_per_atom": 63, "magnetic_order": "none"}, "notes_on_the_results": {"notes": ["Within 1.5 eV of the Fermi level the density of states, per eV and atom and averaged over about 0.1 eV, is highest (0.34) at the lower end of that range. Within 1.5 eV of the Fermi level it is lowest (0.20) at the upper end of that range.", "The rest of the states lies in shells that aren't named, such as most elements' outer s, or in no orbital, as between the atoms. At the Fermi level it is so large that the named shells are a poor description. Most metals' empty p shells aren't projected on, so their neighbours' counts and shares take in part of that weight.", "The remaining notes are on the crystal's structure and ground state.", "The crystal's structure is within 0.1 Å of space group I4mm."]}, "run_times": {"this_property": ["Our DFT code, r²SCAN single point with density of states (3 atoms, 12×12×12 k-mesh, 23×23×23 k-mesh for the density of states): 51 s on 16 vCPUs (Intel Xeon)."]}}